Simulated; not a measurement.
{"material": "amorphous AlLaO₃ on Ga₂AsSb", "family": "amorphous insulators on silicon, germanium and other cubic channels", "design": {"channel": "Ga2AsSb", "host": "La", "guest": "Al", "share": 0.5, "nitrogen": 0}, "what": "one cell of amorphous AlLaO₃", "formula": "Al21La21O63", "method": "Quenched from the melt with the learned potential PET-MAD, which also gave the vibrations, and relaxed with its cell in r²SCAN (our DFT code). The gap with vibrations is from one snapshot, so its difference from the gap at rest is noisy. A gap is at Γ. It passes over one filled level for every 20 anions, and up to as many empty ones that are spread over fewer than ten atoms. The optical permittivity is from r²SCAN in VASP.", "check_against_measurements": {"summary": "This method failed its check, against internal photoemission from one group on 12 channels and photoemission from seven groups on silicon. Between channels, a change in the insulator's conduction edge over the channel's valence edge was 0.68 eV off (root mean square), where 0.5 was allowed and predicting no change gives 0.70. A change of insulator was 0.69 eV off for electrons, against 0.64, and 0.87 for holes, against 0.92. Without silica, both were about twice as far off as predicting no change. Against internal photoemission, the conduction edges of insulators other than silica lay 0.5 eV too low on silicon, on average, and 0.5 eV too high on germanium. Barriers for holes were 0.7 eV too high on average, and Al₂O₃'s and HfO₂'s on silicon 0.9 to 2.3 eV too high. Nine of the alloy channels weren't compared, SiGe among them. The channel's gap, which the barrier for electrons subtracts, is unchecked, as are the density, the permittivity and the bonds.", "properties": {}}, "caveats": ["By our own rule, a cell is partly crystallised if its cations' strongest Bragg peak is over half a perfect crystal's. Glassy ones have 0.15 to 0.4 of it, and some lie between.", "The hybrid's gaps of these glasses can miss those of real films by about 2 eV either way. Silica's is 9.9 eV against a measured 8.9 (Afanas'ev and Stesmans, 2000)."], "quench_ps": 13.8, "partly_crystallised": false, "density_g_cm3": 4.924, "optical_permittivity_zz": 3.543, "gap_ev": {"r2scan": 4.278, "hse06": 5.325, "dielectric_dependent_pbe0": 6.351, "dielectric_dependent_pbe0_with_vibrations": 6.226}, "cations": {"Al": {"anions_around": 4.238, "median_bond_angstrom": 1.776}, "La": {"anions_around": 6.81, "median_bond_angstrom": 2.515}}, "largest_force_left_ev_angstrom": 0.02, "structure_from_learned_potential": {"lattice_angstrom": [[11.505, 0.0, 0.0], [0.0, 11.505, 0.0], [0.0, 0.0, 11.505]], "sites_fractional": [["O", 0.6328, 0.6918, 0.4976], ["O", 0.2413, 0.7911, 0.7175], ["O", 0.5771, 0.6267, 0.2576], ["O", 0.1214, 0.015, 0.3341], ["O", 0.3946, 0.9307, 0.5239], ["O", 0.8794, 0.4114, 0.9894], ["La", 0.806, 0.1142, 0.4344], ["La", 0.3601, 0.2691, 0.5023], ["La", 0.4283, 0.7554, 0.175], ["O", 0.633, 0.3249, 0.2561], ["Al", 0.0263, 0.7611, 0.061], ["O", 0.0738, 0.3915, 0.2272], ["O", 0.991, 0.9156, 0.7511], ["La", 0.9826, 0.0527, 0.9093], ["La", 0.3193, 0.0043, 0.6963], ["O", 0.1242, 0.5249, 0.9658], ["Al", 0.1119, 0.8279, 0.7963], ["La", 0.0776, 0.3272, 0.9615], ["O", 0.549, 0.9113, 0.1421], ["O", 0.8818, 0.2575, 0.3077], ["Al", 0.8253, 0.8085, 0.8997], ["Al", 0.2724, 0.501, 0.9941], ["Al", 0.5949, 0.4405, 0.8518], ["O", 0.502, 0.3996, 0.7319], ["O", 0.681, 0.3009, 0.5128], ["O", 0.8894, 0.8339, 0.5647], ["Al", 0.1143, 0.106, 0.4543], ["O", 0.9863, 0.1827, 0.0665], ["O", 0.4014, 0.5904, 0.6146], ["O", 0.2728, 0.5242, 0.4142], ["Al", 0.0083, 0.3262, 0.3525], ["O", 0.3285, 0.9105, 0.2827], ["O", 0.8704, 0.9827, 0.3042], ["O", 0.8867, 0.6463, 0.9124], ["La", 0.4059, 0.7269, 0.8374], ["O", 0.1684, 0.2126, 0.8225], ["Al", 0.6517, 0.3883, 0.3925], ["O", 0.9663, 0.6328, 0.1281], ["O", 0.9855, 0.1198, 0.5332], ["Al", 0.8949, 0.7102, 0.6565], ["O", 0.3718, 0.2155, 0.3033], ["O", 0.5886, 0.1702, 0.8693], ["O", 0.0102, 0.6216, 0.4221], ["La", 0.0712, 0.2776, 0.657], ["Al", 0.278, 0.9682, 0.9784], ["Al", 0.4127, 0.5769, 0.4529], ["Al", 0.322, 0.8462, 0.4228], ["O", 0.1139, 0.8095, 0.1809], ["O", 0.2168, 0.03, 0.105], ["O", 0.7432, 0.0182, 0.6237], ["La", 0.9756, 0.8329, 0.3851], ["O", 0.6083, 0.5929, 0.8286], ["Al", 0.8431, 0.9242, 0.6974], ["La", 0.6467, 0.5379, 0.6181], ["O", 0.3843, 0.0612, 0.9214], ["O", 0.6929, 0.7898, 0.9749], ["O", 0.3509, 0.8369, 0.9949], ["O", 0.0955, 0.739, 0.9239], ["O", 0.2792, 0.3472, 0.0294], ["O", 0.5187, 0.4628, 0.4414], ["O", 0.5014, 0.8893, 0.7545], ["O", 0.6231, 0.0108, 0.3929], ["La", 0.1785, 0.6411, 0.5697], ["Al", 0.0316, 0.6004, 0.8594], ["O", 0.7978, 0.9671, 0.8522], ["O", 0.3323, 0.5226, 0.8513], ["O", 0.1344, 0.2456, 0.3906], ["O", 0.4487, 0.1671, 0.6567], ["La", 0.5887, 0.8835, 0.5528], ["O", 0.4046, 0.7198, 0.4003], ["Al", 0.3678, 0.4736, 0.7102], ["La", 0.5863, 0.984, 0.9322], ["O", 0.3096, 0.5635, 0.1294], ["La", 0.2083, 0.2217, 0.1997], ["O", 0.8466, 0.5783, 0.602], ["O", 0.9146, 0.2392, 0.8078], ["O", 0.995, 0.4572, 0.7902], ["La", 0.5206, 0.0806, 0.2472], ["La", 0.5176, 0.4675, 0.1508], ["O", 0.7924, 0.7495, 0.3137], ["O", 0.2217, 0.126, 0.562], ["Al", 0.19, 0.937, 0.2237], ["O", 0.9754, 0.3967, 0.4837], ["La", 0.7995, 0.2531, 0.1281], ["O", 0.7136, 0.5544, 0.063], ["O", 0.7931, 0.7775, 0.7483], ["O", 0.7254, 0.3954, 0.7834], ["O", 0.4961, 0.6448, 0.0177], ["O", 0.5349, 0.3813, 0.9743], ["Al", 0.8633, 0.5592, 0.0393], ["Al", 0.8668, 0.3832, 0.8345], ["La", 0.3939, 0.2502, 0.8714], ["Al", 0.6384, 0.6493, 0.9712], ["O", 0.6907, 0.0911, 0.1188], ["Al", 0.8993, 0.5262, 0.4687], ["La", 0.1416, 0.5751, 0.2523], ["O", 0.2624, 0.3869, 0.646], ["O", 0.1722, 0.9565, 0.87], ["O", 0.7564, 0.5103, 0.3975], ["La", 0.7546, 0.8913, 0.1751], ["Al", 0.6877, 0.6517, 0.3579], ["O", 0.034, 0.6828, 0.7204], ["La", 0.6543, 0.1989, 0.6929], ["O", 0.9173, 0.8626, 0.021], ["O", 0.1802, 0.7982, 0.4542]]}, "structure_after_r2scan": {"lattice_angstrom": [[11.285, -0.105, -0.1], [-0.105, 11.758, -0.065], [-0.1, -0.065, 11.418]], "sites_fractional": [["O", 0.6152, 0.6736, 0.4903], ["O", 0.2488, 0.7979, 0.7172], ["O", 0.5427, 0.6118, 0.2846], ["O", 0.1313, 0.0276, 0.3319], ["O", 0.4004, 0.9652, 0.5135], ["O", 0.8716, 0.4147, 0.9845], ["La", 0.8069, 0.1047, 0.428], ["La", 0.3881, 0.2734, 0.5152], ["La", 0.4112, 0.7543, 0.17], ["O", 0.6238, 0.3373, 0.2506], ["Al", 0.03, 0.7606, 0.0587], ["O", 0.0657, 0.3849, 0.2225], ["O", 0.9873, 0.9025, 0.7514], ["La", 0.9787, 0.0464, 0.9072], ["La", 0.3221, 0.0086, 0.6956], ["O", 0.1124, 0.5223, 0.9726], ["Al", 0.1144, 0.8227, 0.795], ["La", 0.0731, 0.3245, 0.9674], ["O", 0.5457, 0.8993, 0.1417], ["O", 0.8671, 0.253, 0.3008], ["Al", 0.8222, 0.8017, 0.8962], ["Al", 0.2643, 0.5063, 0.9938], ["Al", 0.6006, 0.4354, 0.8568], ["O", 0.4948, 0.3998, 0.742], ["O", 0.661, 0.2744, 0.5018], ["O", 0.8861, 0.8256, 0.5595], ["Al", 0.117, 0.1125, 0.4565], ["O", 0.9688, 0.1814, 0.0558], ["O", 0.4127, 0.6036, 0.64], ["O", 0.3002, 0.5613, 0.3936], ["Al", 0.9966, 0.3225, 0.3473], ["O", 0.3312, 0.9183, 0.2773], ["O", 0.8807, 0.9712, 0.3048], ["O", 0.8868, 0.6441, 0.9107], ["La", 0.4129, 0.727, 0.8321], ["O", 0.1808, 0.2275, 0.8267], ["Al", 0.6479, 0.3812, 0.3957], ["O", 0.9691, 0.6375, 0.13], ["O", 0.9861, 0.1207, 0.5347], ["Al", 0.8999, 0.7077, 0.6544], ["O", 0.3756, 0.2185, 0.307], ["O", 0.6075, 0.1664, 0.8787], ["O", 0.0156, 0.6177, 0.4241], ["La", 0.0791, 0.2858, 0.6536], ["Al", 0.2785, 0.9694, 0.976], ["Al", 0.4548, 0.6033, 0.4243], ["Al", 0.323, 0.8692, 0.4232], ["O", 0.1181, 0.8141, 0.1802], ["O", 0.2152, 0.0328, 0.1009], ["O", 0.7426, 0.009, 0.6185], ["La", 0.9767, 0.8221, 0.3828], ["O", 0.6137, 0.5843, 0.8413], ["Al", 0.8388, 0.9137, 0.6927], ["La", 0.6422, 0.5408, 0.63], ["O", 0.3867, 0.0624, 0.922], ["O", 0.688, 0.7859, 0.9723], ["O", 0.3524, 0.8413, 0.989], ["O", 0.1029, 0.7351, 0.9236], ["O", 0.2871, 0.3589, 0.0391], ["O", 0.5216, 0.4579, 0.4573], ["O", 0.5018, 0.8917, 0.7484], ["O", 0.6316, 0.988, 0.3818], ["La", 0.2088, 0.6532, 0.559], ["Al", 0.033, 0.5983, 0.8561], ["O", 0.7933, 0.959, 0.8486], ["O", 0.3226, 0.528, 0.8537], ["O", 0.125, 0.2478, 0.3895], ["O", 0.4556, 0.1705, 0.6751], ["La", 0.5825, 0.8741, 0.5434], ["O", 0.4164, 0.7533, 0.4273], ["Al", 0.3662, 0.4802, 0.7149], ["La", 0.5848, 0.9809, 0.9339], ["O", 0.2997, 0.5739, 0.1277], ["La", 0.2065, 0.2186, 0.2079], ["O", 0.8458, 0.5778, 0.6011], ["O", 0.9128, 0.2419, 0.8009], ["O", 0.9979, 0.4567, 0.7856], ["La", 0.5081, 0.0627, 0.2543], ["La", 0.4935, 0.4569, 0.152], ["O", 0.7802, 0.7413, 0.3085], ["O", 0.226, 0.1399, 0.5659], ["Al", 0.1878, 0.9441, 0.221], ["O", 0.9691, 0.3935, 0.4798], ["La", 0.775, 0.256, 0.1164], ["O", 0.7181, 0.5647, 0.0825], ["O", 0.789, 0.7689, 0.7431], ["O", 0.7246, 0.3922, 0.7752], ["O", 0.4925, 0.64, 0.0269], ["O", 0.5531, 0.3742, 0.9831], ["Al", 0.865, 0.5598, 0.0397], ["Al", 0.8686, 0.3837, 0.8284], ["La", 0.3984, 0.2498, 0.8759], ["Al", 0.6378, 0.6455, 0.984], ["O", 0.6788, 0.0874, 0.1297], ["Al", 0.9014, 0.5237, 0.4706], ["La", 0.1353, 0.5664, 0.2498], ["O", 0.2652, 0.3993, 0.6308], ["O", 0.1691, 0.9571, 0.8669], ["O", 0.756, 0.5037, 0.3955], ["La", 0.7513, 0.8886, 0.1768], ["Al", 0.6845, 0.6374, 0.3545], ["O", 0.0423, 0.6805, 0.7175], ["La", 0.6722, 0.1884, 0.7007], ["O", 0.9192, 0.8583, 0.0168], ["O", 0.1817, 0.8175, 0.4566]]}, "run_times": ["r²SCAN and HSE06 on the channel's crystal in our DFT code (8 atoms): 91 s on 16 vCPUs (AMD EPYC).", "melt, quench and vibrations of the glass with PET-MAD, 6 runs (105 atoms): 854 to 948 s each on 4 vCPUs (Intel Xeon).", "r²SCAN relaxation of the glass in our DFT code, 6 runs (105 atoms): 147 to 746 s each on 16 vCPUs (AMD EPYC, Intel Xeon).", "levels of the glass in our DFT code, once with HSE06 and twice with dielectric-dependent PBE0, 6 runs (105 atoms): 318 to 396 s each on 16 vCPUs (AMD EPYC, Intel Xeon).", "melt and quench of the insulator on the channel with PET-MAD, 10 runs (245 atoms): 863 to 1,622 s each on 16 vCPUs (AMD EPYC, Intel Xeon).", "r²SCAN relaxation of the stack in our DFT code, 10 runs (245 atoms): 279 to 621 s each on 16 vCPUs (AMD EPYC, Intel Xeon)."]}